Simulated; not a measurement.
{"formula": "LaSn2Se4", "space_group": "Cmcm", "property": "Mössbauer parameters", "of": {"nucleus": "119Sn"}, "method": {"name": "r²SCAN+rVV10", "program": "dft", "known_error": "In our tests its isomer shifts missed 27 measured ones by 0.12 mm/s on average, and its splittings were typically a quarter off, and too large for tin(II)."}, "notes": ["The parameters are for atoms at rest. Velocities are for the γ ray of 23.87 keV. The splitting has the sign of eQVzz, for the excited level's tabulated quadrupole moment Q of −132 mb (Stone, IAEA, INDC(NDS)-0833, 2021).", "The isomer shift is against CaSnO₃ or SnO₂, from the density at the nucleus by a straight line that is fitted to the measured shifts of 27 sites. How well it ranks similar crystals hasn't been tested.", "Spin–orbit coupling is left out, which can move the gradients at and beside Sn. In our tests it moved some heavy elements' by next to nothing, and Bi's in Bi₂Se₃ by over half."], "values": {"sites": {"Sn": {"isomer_shift_mm_per_s": 3.26, "quadrupole_splitting_mm_per_s": 0.51, "Vzz_1e21_V_per_m2": -6.04, "asymmetry": 0.24, "Vzz_axis": "towards a neighbouring Se"}}}, "structure": {"cell": {"a": 4.122, "b": 13.456, "c": 13.817}, "sites": [["La", "4c", 0, 0.1098, 0.25], ["Sn", "8f", 0, 0.3674, 0.0631], ["Se", "4a", 0, 0, 0], ["Se", "4c", 0, 0.4516, 0.25], ["Se", "8f", 0, 0.278, 0.6229]], "relaxed_in": "r²SCAN+rVV10", "starting_structure": "a calculated one from the Alexandria database"}, "ground_state": {"method": "r²SCAN+rVV10", "program": "dft", "energy_above_hull_meV_per_atom": 96, "magnetic_order": "none"}, "notes_on_the_results": {"notes": ["By Löwdin's projections, Sn's valence shell holds 1.74 s and 1.80 p electrons, of which the p orbital along the axis of Vzz holds 0.63 electrons, and the two across it 0.58 each on average. These counts move charge from anions to cations, so they compare only between sites with like neighbours, and to about 0.03 electron. In our tests an imbalance of under 0.2 electron followed the gradient poorly. In a few test crystals an s electron was worth about +3.6 mm/s of shift, and a p electron −0.4."]}, "run_times": {"this_property": ["r²SCAN+rVV10 single point with electric field gradients, 2 runs (14 atoms): 24 s (240 k-points) and 51 s (576 k-points) on 16 vCPUs (Intel Xeon).", "r²SCAN+rVV10 single point (14 atoms, 240 k-points): 22 s on 16 vCPUs (AMD EPYC).", "Together these used 26 vCPU-minutes."]}}